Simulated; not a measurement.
{"material": "amorphous SiO₂/largely crystalline HfO₂ with an oxide layer of 75% B and 25% Sn", "family": "dipole layers between amorphous silica and largely crystalline hafnia", "design": {"dopant": "Sn", "codopant": "B", "share": 75}, "added_cations_1e14_per_cm2": {"B": 5.44, "Sn": 1.81}, "method": "Learned potentials made this structure. NEP89 quenched the two films, and PET-MAD relaxed them, and then, with every mass set to 25 u, melted the middle of the stack at 5000 K, held it at 3200 K for 4.5 ps, cooled it to 1400 K in 9 ps and then to 100 K, and relaxed it. r²SCAN at 500 eV (PAW, Γ point, dipole correction) then relaxed it for up to 12 steps, towards 0.12 eV/Å. Atoms tagged 0 stayed where the potentials put them, and those tagged 2 moved as one body. The undoped stacks' and crystalline oxides' values were calculated beforehand in the DFT code, with the same PAW files. A threshold shift is the vacuum step of a blank, which is the same stack with a layer of HfO₂, less this stack's.", "check_against_measurements": "This method missed its check: for six elements, differences between mean shifts were 0.32 V off, where 0.25 was allowed and predicting no change gives 0.44. That supports a large change's direction, and not its size. The other quantities are unchecked. No measured shift was compared for B. No measured shift was compared for Sn.", "limits": "There is no silicon channel, gate metal or fixed charge, and the layer was put at the interface by hand. The potentials have no explicit long-range electrostatics. PET-MAD's energies favour large dipoles more than r²SCAN's do, so it probably exaggerates differences between layers. The slab's free faces can set its gap. The melt's height is fixed by an assumed volume for each oxide, which the added thickness mostly repeats.", "note": "This is one small glass. Its step scatters from glass to glass by 0.6 to 1.2 V, depending on the layer, so only the mean of many is a prediction. A state's shares are as the DFT code divides it among the atoms, and another division would give other shares.", "zero_of_the_shifts": "The blank only adds HfO₂ to HfO₂, which should shift nothing, yet its vacuum step lies 0.26 ± 0.05 V from that of the stack with no layer, for an unknown cause. So the zero of these shifts is unsure by about that much, and those from the blank were mostly more negative than the measured ones. This layer's mean shift is negative from the blank and positive from the stack with no layer, so the calculation doesn't show which way it moves a threshold.", "threshold_shift_of_all_cells_V": {"mean": -0.013, "standard_error": 0.08, "cells": 111, "mean_from_the_stack_with_no_layer": 0.24}, "r2SCAN": {"vacuum_step_hafnia_less_silica_eV": -0.868, "slab_gap_eV": 3.323, "highest_filled_state_shares": {"Si": 0.0, "O": 0.94, "Hf": 0.05, "B": 0.01, "Sn": 0.0}, "lowest_empty_state_shares": {"Si": 0.02, "O": 0.59, "Hf": 0.06, "B": 0.02, "Sn": 0.31}, "threshold_shift_V": 0.017, "largest_force_left_eV_per_angstrom": 0.102, "dopants": {"B": {"effective_coordination_number": 3.09, "oxygen_bond_angstrom": 1.388, "share_of_its_oxygens_on_Si": 0.18, "share_of_its_oxygens_on_Hf": 0.65}, "Sn": {"effective_coordination_number": 4.74, "oxygen_bond_angstrom": 2.021, "share_of_its_oxygens_on_Si": 0.25, "share_of_its_oxygens_on_Hf": 0.62}}, "Si_O_Si_bridges": 45, "oxygens_on_one_Si": 6, "O_O_bonds": 0}, "structure_from_the_learned_potentials": {"cell_angstrom": [10.5, 10.5, 29.0], "elements": "Si O Si O O O O O O Si O O O O Si Si O Si O Si O O O O Si O Si Si O O Si O O Si Si Si O O O Si O Si O O O Si Si Si Si O O O O O O O O O O O Si Si O O Si O O Si O O O O O O O Hf Hf O O Hf O O O Hf O O Hf O Hf O O Hf O Hf O O Hf Hf O O Hf O O Hf O O O O Hf Hf Hf O O O O O Hf O Hf O O O O O O O O Hf Hf O O O Hf Hf Hf O O O O O O Hf Hf O O B O O B B B Sn O O O O O Sn O O O O B O B", "tags": "000101000011010100011110011110011111011001010010000110010001110111100011112121111121212121212111112212112121222211122122222112111221221212221222111111111111111111111", "positions_angstrom": [[9.522, 5.212, 6.506], [1.116, 10.161, 7.717], [8.882, 2.516, 6.499], [9.614, 8.057, 14.85], [2.77, 6.05, 5.674], [9.519, 5.33, 12.517], [8.828, 3.955, 5.722], [6.67, 3.954, 9.072], [2.35, 8.626, 5.792], [1.227, 9.735, 6.127], [2.202, 1.541, 16.012], [9.622, 3.616, 14.468], [7.623, 1.512, 6.232], [4.556, 8.205, 10.243], [9.323, 7.994, 6.446], [3.329, 4.422, 9.264], [2.025, 3.406, 5.411], [4.542, 7.228, 8.957], [2.175, 1.933, 7.462], [2.984, 0.329, 11.111], [8.298, 1.052, 10.831], [0.791, 1.77, 9.699], [5.088, 8.886, 19.912], [5.944, 7.46, 8.138], [6.15, 8.318, 6.758], [4.48, 10.375, 11.632], [8.566, 5.79, 11.298], [9.967, 7.981, 9.544], [2.908, 0.294, 9.49], [8.635, 5.38, 7.874], [1.447, 2.0, 6.005], [6.787, 9.539, 10.321], [6.063, 2.289, 11.005], [6.217, 6.885, 13.085], [9.56, 3.72, 12.863], [1.405, 2.738, 10.905], [1.71, 0.561, 5.284], [4.221, 3.103, 9.464], [5.928, 8.508, 12.6], [3.375, 7.465, 6.242], [9.518, 6.581, 5.664], [7.294, 1.762, 11.92], [7.717, 8.217, 6.338], [4.199, 5.761, 9.593], [3.365, 7.484, 7.867], [2.111, 4.739, 6.387], [1.33, 8.259, 11.638], [8.258, 4.146, 8.849], [6.875, 0.624, 7.398], [3.033, 4.495, 7.683], [9.944, 7.774, 7.952], [6.652, 0.819, 13.053], [0.318, 3.082, 12.043], [5.924, 9.937, 6.851], [8.842, 2.826, 8.097], [9.518, 9.451, 10.023], [4.935, 7.755, 5.787], [0.576, 4.932, 6.886], [10.242, 9.147, 5.758], [0.964, 7.819, 10.127], [8.166, 10.283, 9.866], [5.757, 2.697, 9.484], [5.98, 1.523, 8.391], [8.977, 6.998, 10.337], [5.475, 9.164, 11.143], [8.752, 4.478, 10.332], [7.113, 6.205, 11.913], [1.67, 0.915, 8.614], [10.326, 1.927, 6.127], [8.086, 10.448, 8.244], [2.032, 4.099, 10.22], [1.962, 9.744, 11.73], [2.29, 3.341, 17.544], [0.097, 5.498, 16.927], [1.563, 4.643, 23.712], [5.584, 10.155, 14.288], [8.568, 6.088, 22.182], [7.071, 9.8, 15.391], [3.718, 1.052, 17.757], [10.227, 8.045, 19.567], [7.828, 6.281, 16.592], [1.631, 1.125, 20.057], [6.811, 2.252, 21.706], [0.025, 2.28, 19.574], [1.556, 2.199, 23.649], [6.7, 0.812, 18.079], [3.312, 3.495, 23.288], [1.519, 7.349, 18.052], [6.813, 3.502, 23.292], [8.543, 3.568, 16.554], [5.066, 9.893, 23.708], [3.213, 2.344, 19.504], [10.31, 7.495, 21.691], [2.954, 7.896, 19.584], [8.676, 1.456, 20.003], [9.65, 8.258, 17.459], [5.163, 10.166, 18.37], [8.0, 8.268, 16.206], [6.816, 10.222, 21.895], [8.569, 9.9, 23.706], [6.858, 2.139, 19.526], [3.316, 4.966, 21.896], [10.126, 4.198, 19.043], [6.955, 7.856, 19.669], [10.313, 10.221, 21.884], [6.5, 8.394, 17.699], [3.311, 2.245, 21.7], [1.537, 6.331, 20.125], [5.066, 0.836, 22.186], [10.316, 8.749, 23.274], [1.564, 0.833, 22.173], [10.305, 2.249, 21.694], [8.527, 9.02, 19.882], [4.566, 3.898, 19.415], [8.553, 6.462, 19.636], [8.564, 2.207, 23.658], [5.066, 6.084, 22.185], [8.171, 2.965, 12.506], [3.317, 8.747, 23.278], [6.826, 7.5, 21.699], [3.32, 7.493, 21.696], [3.318, 10.218, 21.888], [5.06, 4.645, 23.716], [3.643, 5.881, 18.388], [3.767, 8.641, 17.731], [1.566, 7.452, 23.644], [4.985, 1.147, 20.008], [0.648, 7.269, 16.333], [8.599, 4.911, 17.981], [8.576, 7.456, 23.656], [6.815, 4.972, 21.902], [2.686, 6.449, 15.726], [8.564, 0.84, 22.18], [1.565, 6.079, 22.177], [1.468, 5.031, 18.489], [5.059, 2.202, 23.662], [0.441, 1.84, 17.64], [5.071, 7.453, 23.654], [8.565, 4.65, 23.713], [10.315, 4.966, 21.892], [5.322, 6.152, 19.982], [6.821, 8.75, 23.284], [10.311, 3.496, 23.284], [1.567, 9.893, 23.699], [1.432, 9.019, 19.945], [4.58, 5.238, 19.262], [4.78, 6.186, 13.182], [1.359, 8.191, 14.513], [3.439, 1.105, 16.369], [1.561, 2.254, 17.031], [8.527, 3.941, 15.269], [3.195, 7.175, 13.911], [6.949, 7.046, 14.549], [10.47, 8.32, 12.577], [7.236, 3.923, 18.931], [2.574, 1.815, 11.607], [5.579, 5.662, 16.059], [4.393, 7.085, 16.676], [4.432, 8.418, 14.912], [7.47, 4.706, 14.786], [1.758, 3.65, 19.972], [4.392, 0.686, 15.487], [0.105, 8.236, 13.919], [2.353, 7.137, 12.166], [6.907, 5.793, 15.511]]}, "structure_after_r2SCAN": {"cell_angstrom": [10.5, 10.5, 29.0], "elements": "Si O Si O O O O O O Si O O O O Si Si O Si O Si O O O O Si O Si Si O O Si O O Si Si Si O O O Si O Si O O O Si Si Si Si O O O O O O O O O O O Si Si O O Si O O Si O O O O O O O Hf Hf O O Hf O O O Hf O O Hf O Hf O O Hf O Hf O O Hf Hf O O Hf O O Hf O O O O Hf Hf Hf O O O O O Hf O Hf O O O O O O O O Hf Hf O O O Hf Hf Hf O O O O O O Hf Hf O O B O O B B B Sn O O O O O Sn O O O O B O B", "tags": "000101000011010100011110011110011111011001010010000110010001110111100011112121111121212121212111112212112121222211122122222112111221221212221222111111111111111111111", "positions_angstrom": [[9.522, 5.212, 6.506], [1.116, 10.161, 7.717], [8.882, 2.516, 6.499], [10.086, 7.866, 14.882], [2.77, 6.05, 5.674], [9.695, 5.223, 12.522], [8.828, 3.955, 5.722], [6.67, 3.954, 9.072], [2.35, 8.626, 5.792], [1.227, 9.735, 6.127], [2.96, 1.609, 16.045], [9.863, 3.411, 14.444], [7.623, 1.512, 6.232], [4.633, 8.189, 10.248], [9.323, 7.994, 6.446], [3.35, 4.414, 9.258], [2.025, 3.406, 5.411], [4.542, 7.228, 8.957], [2.175, 1.933, 7.462], [3.123, 0.319, 11.054], [8.375, 1.044, 10.768], [0.812, 1.748, 9.707], [5.787, 8.93, 19.95], [5.944, 7.46, 8.138], [6.15, 8.318, 6.758], [4.634, 10.382, 11.524], [8.779, 5.731, 11.298], [10.135, 7.978, 9.537], [2.943, 0.29, 9.441], [8.635, 5.38, 7.874], [1.447, 2.0, 6.005], [6.923, 9.446, 10.321], [6.139, 2.277, 11.004], [6.505, 6.84, 13.102], [9.688, 3.617, 12.864], [1.488, 2.695, 10.887], [1.71, 0.561, 5.284], [4.247, 3.103, 9.473], [6.09, 8.45, 12.586], [3.375, 7.465, 6.242], [9.518, 6.581, 5.664], [7.396, 1.743, 11.878], [7.717, 8.217, 6.338], [4.207, 5.76, 9.586], [3.365, 7.484, 7.867], [2.111, 4.739, 6.387], [1.608, 8.211, 11.59], [8.258, 4.146, 8.849], [6.875, 0.624, 7.398], [3.033, 4.495, 7.683], [9.944, 7.774, 7.952], [6.825, 0.74, 12.994], [0.416, 2.969, 12.037], [5.924, 9.937, 6.851], [8.842, 2.826, 8.097], [9.622, 9.432, 10.008], [4.935, 7.755, 5.787], [0.576, 4.932, 6.886], [10.242, 9.147, 5.758], [1.166, 7.864, 10.069], [8.256, 10.244, 9.846], [5.779, 2.689, 9.495], [5.98, 1.523, 8.391], [9.278, 6.923, 10.372], [5.595, 9.123, 11.136], [8.824, 4.434, 10.312], [7.338, 6.196, 11.879], [1.67, 0.915, 8.614], [10.326, 1.927, 6.127], [8.086, 10.448, 8.244], [2.053, 4.083, 10.209], [2.141, 9.729, 11.721], [2.938, 3.5, 17.457], [0.64, 5.51, 16.958], [2.308, 4.652, 23.752], [6.062, 10.023, 14.358], [9.313, 6.097, 22.222], [7.664, 9.677, 15.263], [4.346, 1.104, 17.901], [10.883, 8.071, 19.606], [8.321, 6.264, 16.59], [2.364, 1.145, 20.108], [7.556, 2.261, 21.746], [0.754, 2.282, 19.607], [2.301, 2.208, 23.69], [7.392, 0.825, 18.081], [4.056, 3.504, 23.329], [2.133, 7.328, 18.059], [7.558, 3.511, 23.333], [9.035, 3.58, 16.631], [5.811, 9.902, 23.749], [3.954, 2.375, 19.604], [11.054, 7.504, 21.731], [3.634, 7.902, 19.626], [9.422, 1.428, 20.039], [10.239, 8.286, 17.482], [5.846, 10.198, 18.382], [8.562, 8.239, 16.268], [7.561, 10.231, 21.936], [9.314, 9.909, 23.747], [7.614, 2.104, 19.568], [4.061, 4.975, 21.937], [10.779, 4.191, 19.064], [7.62, 7.904, 19.72], [11.057, 10.23, 21.925], [7.196, 8.496, 17.778], [4.056, 2.254, 21.741], [2.278, 6.333, 20.164], [5.811, 0.846, 22.227], [11.061, 8.758, 23.315], [2.308, 0.842, 22.214], [11.049, 2.258, 21.735], [9.217, 9.046, 19.96], [5.223, 3.961, 19.4], [9.251, 6.501, 19.627], [9.309, 2.216, 23.698], [5.811, 6.093, 22.225], [8.264, 2.938, 12.495], [4.062, 8.756, 23.319], [7.571, 7.509, 21.74], [4.064, 7.502, 21.736], [4.063, 10.227, 21.928], [5.805, 4.654, 23.757], [4.294, 5.95, 18.427], [4.421, 8.658, 17.762], [2.31, 7.461, 23.684], [5.739, 1.165, 20.057], [1.18, 7.268, 16.369], [9.229, 4.939, 18.03], [9.32, 7.465, 23.697], [7.56, 4.982, 21.943], [3.135, 6.408, 15.705], [9.308, 0.85, 22.22], [2.31, 6.088, 22.218], [2.092, 5.054, 18.509], [5.804, 2.211, 23.702], [1.195, 1.882, 17.67], [5.816, 7.462, 23.695], [9.31, 4.659, 23.754], [11.059, 4.976, 21.933], [6.033, 6.18, 19.99], [7.566, 8.759, 23.325], [11.056, 3.505, 23.325], [2.312, 9.902, 23.74], [2.116, 9.022, 19.952], [5.262, 5.295, 19.264], [5.091, 6.093, 13.235], [1.794, 8.165, 14.471], [4.12, 1.101, 16.515], [2.281, 2.354, 17.031], [8.891, 3.86, 15.33], [3.549, 7.156, 13.866], [7.322, 6.988, 14.513], [10.795, 8.152, 12.588], [7.946, 3.918, 19.06], [2.696, 1.801, 11.548], [6.05, 5.67, 16.15], [4.816, 7.068, 16.652], [4.799, 8.379, 14.902], [7.844, 4.636, 14.868], [2.445, 3.654, 19.96], [5.104, 0.529, 15.759], [0.513, 8.1, 13.918], [2.714, 7.15, 12.096], [7.346, 5.777, 15.547]]}, "run_times": ["melt and quench of 2 cells with the learned potential PET-MAD, 64 runs (165 atoms): 3,891 to 7,274 s each on 4 vCPUs (AMD EPYC).", "r²SCAN relaxation, 127 runs (165 atoms): 132 to 909 s each on 16 vCPUs (AMD EPYC, Intel Xeon).", "HSE06 single point, 4 runs (165 atoms): 714 to 772 s each on 16 vCPUs (Intel Xeon)."]}